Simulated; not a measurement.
{"case": "Mn in place of Ga or In at the interface of In₀.₂₅Ga₀.₇₅As on GaAs(001)", "method": "The results below are calculated by density functional theory, and not measured. Each follows the name of its functional. The learned potential PET-MAD relaxed 108 starting structures. From its lowest and displacements of the best, r²SCAN in our DFT code (PAW, 500 eV, Gaussian smearing of 0.1 eV) relaxed 22 to 0.02 eV/Å on a shifted 3×3 k-mesh, and gave the listed sites' values on 7×7. The cell keeps the clean superlattice's size. HSE06, also in our DFT code, ran on the whole cell at r²SCAN's structures. Its value is its difference from r²SCAN on 2×2, added to r²SCAN's. Taking that on 2×2 with another shift instead moves the energies and shifts that are given by up to 0.03 eV. Band edges are the bulk crystal's in the same functional, placed in the cell by the potential at its atoms. A site has spin only where a moment is given, but HSE06 also allows it on the others that have no wide gap. Nothing has spin–orbit coupling.", "check_against_measurements": "Eight partition energies, of B, P and As between Si or Ge and SiGe and of Be and Zn at junctions on GaAs and InP, were compared with values worked out from measured concentrations, after scaling to the measured alloy where that differed. r²SCAN had the preferred side right in all eight and missed them by 0.05 eV (root mean square), and HSE06 by 0.07 eV, against 0.12 eV for guessing no preference. Arsenic was tested only against Ge, and the values on Si are means over two ordered alloys, of which that with 25% Ge gave P no preference. No measurement tested the segregation energies to the interface itself, the shifts, the offsets, any interstitial, any other dopant or host, or any other sort of junction.", "numerical_checks": "In 13 cases at such junctions, r²SCAN single points in VASP came within 0.02 eV of our DFT code's for one segregation energy each and any shift, and a finer k-mesh moved those by up to 0.02 eV. A longer search found no lower site for that energy. In eight more, with Li, Na, Cu, Br, Tl, Pb, Sc and Cd, r²SCAN in VASP came within 0.03 eV.", "limits": "This is one ordered interface at 0 K, with one dopant atom in each cell. It has no steps, dislocations, vacancies, clusters or second phases, which can dominate a real sample, and nothing tests whether so much of the dopant would dissolve.", "interface": "Calculated figures here are r²SCAN's, unless another method is named. The cell is a coherent (001) superlattice of 28 Å of GaAs and 29 Å of In₀.₂₅Ga₀.₇₅As, in the zinc-blende structure, at r²SCAN's lattice constant of GaAs (a = 5.667 Å). The In₀.₂₅Ga₀.₇₅As is compressed by 2.0% in the plane. The In₀.₂₅Ga₀.₇₅As is an ordered stand-in for the random alloy, in which every As has one In and three Ga neighbours. Its cation planes are alternately half In and pure Ga, and the boundary is taken at the plane of Ga before the first with In. The atoms and the period were relaxed in r²SCAN from the ideal lattice's sites. No intermixed or stepped interface was tried, and there are no dislocations.", "definitions": "The segregation energy is that of the cell with Mn on the lowest site found at the interface, less that with it on the lowest found in one side's interior, both in place of Ga or In. It is negative where the dopant prefers the interface, which reaches from about 3.5 Å under the boundary to 3.7 Å over it. The boundary is the height at which GaAs, below, meets In₀.₂₅Ga₀.₇₅As. The energies in sites count from that lowest site at the interface. Every cell is neutral and has one dopant, so in an interior too the dopants form a sheet. Its carriers can pass to the other side, 1 to 2 nm away, so that reference isn't a bulk crystal's at a set Fermi level. The shift is the rise that the dopant gives to the bands of In₀.₂₅Ga₀.₇₅As against those of GaAs, from the electrostatic potential at each side's deep atoms, followed along its slope to the boundary. Only one of the cell's two interfaces is doped. An offset is the edge of In₀.₂₅Ga₀.₇₅As less that of GaAs. Sites that replace different atoms are compared at the chemical potentials that the crystals GaAs and InGa₃As₄ set. It wasn't tried in place of As or as an interstitial, where it may lie lower.", "warnings": ["There is no value at a lower density, so how far the results are from a lone dopant's is untested."], "dopant_density_in_1e14_per_cm2": 1.56, "segregation_energy_eV": {"from the interior of GaAs": {"r2SCAN": -0.24, "HSE06": -0.21}, "from the interior of In₀.₂₅Ga₀.₇₅As": {"r2SCAN": 0.02, "HSE06": 0.03}}, "band_offset_shift_eV": {"r2SCAN": null, "HSE06": null}, "lowest_site_at_the_interface": {"relaxed_in": "r2SCAN", "place": "the second atomic layer of In₀.₂₅Ga₀.₇₅As", "sort": "in place of Ga", "height_over_the_boundary_A": 3.0, "neighbours": "4 As at 2.48 Å", "replaces_atom": 87, "moment_muB": {"r2SCAN": 4.0}}, "partition_energy_eV": {"inside In₀.₂₅Ga₀.₇₅As less inside GaAs": {"r2SCAN": -0.26, "HSE06": -0.24}}, "band_offsets_eV": {"r2SCAN": {"clean": {"valence": 0.11, "conduction": -0.23}}, "HSE06": {"clean": {"valence": 0.12, "conduction": -0.24}}}, "sites": [{"relaxed_in": "r2SCAN", "place": "the interior of GaAs", "sort": "in place of Ga", "height_over_the_boundary_A": -14.2, "neighbours": "4 As at 2.48 Å", "replaces_atom": 37, "moment_muB": {"r2SCAN": 4.0}, "counts_as_the_interface": false, "energy_eV": {"r2SCAN": 0.24, "HSE06": 0.21}}, {"relaxed_in": "r2SCAN", "place": "the seventh atomic layer of GaAs", "sort": "in place of Ga", "height_over_the_boundary_A": -8.5, "neighbours": "4 As at 2.47 to 2.48 Å", "replaces_atom": 53, "moment_muB": {"r2SCAN": 4.1}, "counts_as_the_interface": false, "energy_eV": {"r2SCAN": 0.24}}, {"relaxed_in": "r2SCAN", "place": "the third atomic layer of GaAs", "sort": "in place of Ga", "height_over_the_boundary_A": -2.8, "neighbours": "4 As at 2.48 Å", "replaces_atom": 71, "moment_muB": {"r2SCAN": 4.1}, "counts_as_the_interface": true, "energy_eV": {"r2SCAN": 0.22}, "band_offset_shift_eV": {"r2SCAN": null}}, {"relaxed_in": "r2SCAN", "place": "the first atomic layer of GaAs", "sort": "in place of Ga", "height_over_the_boundary_A": 0.0, "neighbours": "4 As at 2.47 to 2.48 Å", "replaces_atom": 77, "moment_muB": {"r2SCAN": 4.1}, "counts_as_the_interface": true, "energy_eV": {"r2SCAN": 0.18}, "band_offset_shift_eV": {"r2SCAN": null}}, {"relaxed_in": "r2SCAN", "place": "the second atomic layer of In₀.₂₅Ga₀.₇₅As", "sort": "in place of In", "height_over_the_boundary_A": 2.9, "neighbours": "4 As at 2.48 Å", "replaces_atom": 85, "moment_muB": {"r2SCAN": 4.1}, "counts_as_the_interface": true, "energy_eV": {"r2SCAN": 0.26}, "band_offset_shift_eV": {"r2SCAN": null}}, {"relaxed_in": "r2SCAN", "place": "the second atomic layer of In₀.₂₅Ga₀.₇₅As", "sort": "in place of Ga", "height_over_the_boundary_A": 3.0, "neighbours": "4 As at 2.48 Å", "replaces_atom": 87, "moment_muB": {"r2SCAN": 4.0}, "counts_as_the_interface": true, "energy_eV": {"r2SCAN": 0.0, "HSE06": 0.0}, "band_offset_shift_eV": {"r2SCAN": null, "HSE06": null}}, {"relaxed_in": "r2SCAN", "place": "the interior of In₀.₂₅Ga₀.₇₅As", "sort": "in place of Ga", "height_over_the_boundary_A": 11.8, "neighbours": "4 As at 2.47 Å", "replaces_atom": 109, "moment_muB": {"r2SCAN": 4.1}, "counts_as_the_interface": false, "energy_eV": {"r2SCAN": 0.11}}, {"relaxed_in": "r2SCAN", "place": "the interior of In₀.₂₅Ga₀.₇₅As", "sort": "in place of Ga", "height_over_the_boundary_A": 14.7, "neighbours": "4 As at 2.49 Å", "replaces_atom": 119, "moment_muB": {"r2SCAN": 4.1}, "counts_as_the_interface": false, "energy_eV": {"r2SCAN": -0.02, "HSE06": -0.03}}], "change_in_an_electrons_potential_energy": {"about": "In r²SCAN, with the dopant on that lowest site: the median over the other atoms in slices of 4 Å, against the deep atoms of GaAs.", "height_over_the_boundary_A": [-26, -22, -18, -14, -10, -6, -2, 1, 6, 10, 14, 18, 22, 26, 29], "eV": [-0.02, -0.01, -0.01, 0.0, 0.01, 0.04, 0.07, 0.11, 0.1, 0.04, 0.01, 0.0, -0.01, -0.02, -0.02]}, "why_null": ["For r²SCAN's shift, HSE06's shift and a shift in sites: the doped cell has a partly filled band or bent bands, so that the shift depends on where it's read."], "structures": {"about": "Cartesian positions in Å, both relaxed in r²SCAN. The doped one has the lowest site at the interface, and began from PET-MAD's relaxed structure. Atoms count from 1.", "cell": [[8.0147, 0.0, 0.0], [0.0, 8.0147, 0.0], [0.0, 0.0, 57.7388]], "boundary_z": 27.62, "clean": ["As 4.007 2.028 0.699", "As -0.001 6.035 0.699", "As 4.007 5.987 0.699", "As -0.001 1.980 0.699", "Ga -0.001 0.000 2.137", "Ga 4.007 4.008 2.137", "Ga 4.007 0.000 2.095", "Ga -0.001 4.007 2.095", "As 2.012 0.000 3.533", "As 6.020 4.007 3.533", "As 6.001 0.000 3.533", "As 1.994 4.007 3.533", "Ga 2.003 2.004 4.950", "Ga 6.010 6.011 4.950", "Ga 2.003 6.011 4.950", "Ga 6.011 2.004 4.950", "As 4.007 2.006 6.367", "As 0.000 6.014 6.367", "As 4.007 6.008 6.367", "As 0.000 2.001 6.367", "Ga 0.000 0.000 7.786", "Ga 4.007 4.007 7.786", "Ga 4.007 0.000 7.781", "Ga -0.001 4.007 7.781", "As 2.004 0.000 9.200", "As 6.011 4.007 9.201", "As 6.010 0.000 9.201", "As 2.002 4.007 9.201", "Ga 2.003 2.003 10.618", "Ga 6.010 6.011 10.617", "Ga 2.003 6.011 10.617", "Ga 6.011 2.004 10.618", "As 4.007 2.003 12.034", "As 0.000 6.011 12.034", "As 4.007 6.010 12.034", "As 0.000 2.003 12.034", "Ga 0.000 0.000 13.451", "Ga 4.007 4.007 13.451", "Ga 4.007 -0.001 13.451", "Ga 0.000 4.007 13.451", "As 2.003 -0.001 14.868", "As 6.010 4.007 14.868", "As 6.011 0.000 14.868", "As 2.004 4.007 14.868", "Ga 2.003 2.003 16.285", "Ga 6.011 6.011 16.285", "Ga 2.003 6.010 16.285", "Ga 6.011 2.003 16.285", "As 4.007 2.002 17.702", "As 0.000 6.009 17.702", "As 4.007 6.011 17.702", "As 0.000 2.004 17.702", "Ga 0.000 -0.001 19.116", "Ga 4.007 4.007 19.117", "Ga 4.007 -0.001 19.121", "Ga 0.000 4.006 19.121", "As 2.001 -0.001 20.536", "As 6.008 4.007 20.536", "As 6.013 -0.001 20.536", "As 2.006 4.006 20.536", "Ga 2.003 2.003 21.953", "Ga 6.011 6.010 21.953", "Ga 2.003 6.010 21.952", "Ga 6.010 2.003 21.953", "As 4.007 1.994 23.369", "As -0.001 6.001 23.369", "As 4.007 6.020 23.369", "As -0.001 2.012 23.369", "Ga -0.001 -0.001 24.765", "Ga 4.007 4.007 24.765", "Ga 4.006 0.000 24.808", "Ga -0.001 4.007 24.808", "As 1.979 0.000 26.203", "As 5.986 4.007 26.203", "As 6.034 -0.001 26.203", "As 2.027 4.007 26.203", "Ga 2.003 2.003 27.622", "Ga 6.010 6.011 27.622", "Ga 2.002 6.011 27.622", "Ga 6.010 2.003 27.622", "As 4.006 1.900 29.031", "As -0.001 5.907 29.031", "As 4.006 6.116 29.031", "As -0.001 2.108 29.031", "In -0.002 0.000 30.529", "In 4.005 4.008 30.529", "Ga 4.006 0.001 30.583", "Ga -0.002 4.008 30.583", "As 2.067 0.001 32.084", "As 6.074 4.008 32.084", "As 5.945 0.001 32.084", "As 1.937 4.008 32.084", "Ga 2.002 2.005 33.498", "Ga 6.009 6.012 33.498", "Ga 2.002 6.012 33.497", "Ga 6.009 2.004 33.498", "As 4.006 1.923 34.911", "As -0.002 5.930 34.911", "As 4.005 6.093 34.911", "As -0.002 2.086 34.911", "In -0.001 0.001 36.434", "In 4.006 4.009 36.435", "Ga 4.006 0.001 36.441", "Ga -0.002 4.008 36.442", "As 2.079 0.001 37.966", "As 6.086 4.008 37.966", "As 5.934 0.001 37.965", "As 1.926 4.008 37.966", "Ga 2.003 2.005 39.379", "Ga 6.010 6.012 39.380", "Ga 2.002 6.012 39.379", "Ga 6.010 2.004 39.379", "As 4.006 1.927 40.793", "As -0.001 5.934 40.793", "As 4.006 6.090 40.793", "As -0.001 2.083 40.793", "In 0.000 0.001 42.320", "In 4.008 4.008 42.320", "Ga 4.007 0.001 42.320", "Ga 0.000 4.008 42.320", "As 2.081 0.001 43.848", "As 6.089 4.008 43.848", "As 5.933 0.001 43.847", "As 1.925 4.008 43.847", "Ga 2.003 2.005 45.261", "Ga 6.011 6.012 45.262", "Ga 2.003 6.012 45.261", "Ga 6.010 2.004 45.261", "As 4.007 1.928 46.675", "As 0.000 5.936 46.675", "As 4.007 6.088 46.675", "As 0.000 2.080 46.675", "In 0.000 0.001 48.206", "In 4.008 4.008 48.207", "Ga 4.007 0.001 48.199", "Ga 0.000 4.008 48.199", "As 2.085 0.001 49.730", "As 6.093 4.008 49.730", "As 5.930 0.000 49.729", "As 1.923 4.008 49.730", "Ga 2.004 2.004 51.143", "Ga 6.011 6.012 51.143", "Ga 2.004 6.011 51.143", "Ga 6.011 2.004 51.143", "As 4.007 1.939 52.557", "As 0.000 5.947 52.557", "As 4.007 6.076 52.557", "As 0.000 2.068 52.557", "In 0.000 0.000 54.111", "In 4.007 4.007 54.112", "Ga 4.007 0.000 54.058", "Ga 0.000 4.007 54.058", "As 2.108 0.000 55.610", "As 6.115 4.007 55.610", "As 5.906 0.000 55.609", "As 1.899 4.008 55.610", "Ga 2.003 2.004 57.019", "Ga 6.011 6.011 57.019", "Ga 2.003 6.011 57.019", "Ga 6.010 2.004 57.019"], "doped": ["As 4.004 2.038 0.691", "As -0.004 6.045 0.691", "As 4.004 5.997 0.691", "As -0.004 1.989 0.691", "Ga -0.004 0.010 2.128", "Ga 4.003 4.017 2.128", "Ga 4.003 0.010 2.084", "Ga -0.004 4.017 2.084", "As 2.009 0.010 3.521", "As 6.017 4.017 3.521", "As 5.998 0.010 3.521", "As 1.990 4.017 3.521", "Ga 2.000 2.014 4.936", "Ga 6.007 6.021 4.936", "Ga 2.000 6.021 4.936", "Ga 6.007 2.014 4.936", "As 4.003 2.017 6.351", "As -0.004 6.024 6.351", "As 4.003 6.018 6.351", "As -0.004 2.011 6.351", "Ga -0.004 0.010 7.768", "Ga 4.003 4.018 7.768", "Ga 4.003 0.010 7.763", "Ga -0.004 4.018 7.763", "As 2.001 0.010 9.180", "As 6.008 4.018 9.180", "As 6.006 0.010 9.180", "As 1.998 4.018 9.180", "Ga 1.999 2.014 10.595", "Ga 6.007 6.022 10.595", "Ga 2.000 6.022 10.595", "Ga 6.007 2.014 10.595", "As 4.003 2.015 12.010", "As -0.004 6.022 12.010", "As 4.003 6.022 12.010", "As -0.004 2.014 12.010", "Ga -0.004 0.011 13.425", "Ga 4.003 4.018 13.425", "Ga 4.003 0.011 13.425", "Ga -0.004 4.018 13.424", "As 1.999 0.011 14.840", "As 6.007 4.019 14.839", "As 6.007 0.011 14.840", "As 1.999 4.019 14.839", "Ga 1.999 2.016 16.254", "Ga 6.007 6.022 16.255", "Ga 1.999 6.022 16.255", "Ga 6.007 2.016 16.254", "As 4.003 2.015 17.668", "As -0.004 6.022 17.671", "As 4.003 6.023 17.668", "As -0.004 2.017 17.671", "Ga -0.005 0.012 19.083", "Ga 4.003 4.019 19.082", "Ga 4.003 0.012 19.083", "Ga -0.004 4.019 19.090", "As 1.999 0.012 20.497", "As 6.003 4.020 20.501", "As 6.007 0.012 20.497", "As 2.003 4.020 20.501", "Ga 2.002 2.014 21.914", "Ga 6.003 6.026 21.914", "Ga 2.002 6.026 21.914", "Ga 6.003 2.014 21.914", "As 4.002 2.005 23.335", "As -0.005 6.020 23.320", "As 4.003 6.035 23.335", "As -0.005 2.019 23.321", "Ga -0.005 0.012 24.726", "Ga 4.002 4.020 24.730", "Ga 4.002 0.012 24.779", "Ga -0.005 4.020 24.741", "As 1.970 0.012 26.169", "As 5.999 4.021 26.144", "As 6.033 0.013 26.169", "As 2.005 4.020 26.144", "Ga 1.991 2.030 27.578", "Ga 6.011 6.010 27.579", "Ga 1.991 6.010 27.579", "Ga 6.012 2.031 27.578", "As 4.002 1.900 28.958", "As -0.007 5.927 29.016", "As 4.001 6.141 28.960", "As -0.006 2.114 29.015", "In -0.006 0.013 30.543", "In 4.000 4.019 30.503", "Mn 4.000 0.015 30.570", "Ga -0.008 4.020 30.568", "As 2.071 0.013 32.133", "As 6.066 4.021 32.078", "As 5.930 0.014 32.132", "As 1.933 4.021 32.078", "Ga 1.981 2.022 33.518", "Ga 6.020 6.019 33.518", "Ga 1.980 6.018 33.519", "Ga 6.020 2.022 33.519", "As 4.000 1.942 34.919", "As -0.008 5.924 34.949", "As 4.000 6.102 34.920", "As -0.007 2.118 34.949", "In -0.006 0.014 36.443", "In 4.001 4.021 36.448", "Ga 4.001 0.015 36.445", "Ga -0.007 4.021 36.488", "As 2.075 0.014 37.976", "As 6.073 4.022 37.992", "As 5.928 0.015 37.975", "As 1.929 4.022 37.991", "Ga 2.001 2.014 39.394", "Ga 6.004 6.030 39.394", "Ga 2.001 6.029 39.394", "Ga 6.004 2.013 39.394", "As 4.002 1.937 40.809", "As -0.005 5.949 40.804", "As 4.002 6.106 40.809", "As -0.005 2.095 40.804", "In -0.004 0.015 42.331", "In 4.004 4.022 42.330", "Ga 4.003 0.014 42.336", "Ga -0.004 4.022 42.329", "As 2.077 0.013 43.859", "As 6.086 4.020 43.856", "As 5.930 0.013 43.859", "As 1.922 4.020 43.856", "Ga 2.000 2.017 45.269", "Ga 6.008 6.023 45.269", "Ga 1.999 6.023 45.269", "Ga 6.008 2.017 45.269", "As 4.004 1.940 46.681", "As -0.004 5.947 46.682", "As 4.004 6.099 46.681", "As -0.004 2.092 46.681", "In -0.003 0.012 48.210", "In 4.004 4.020 48.211", "Ga 4.004 0.012 48.202", "Ga -0.003 4.019 48.204", "As 2.082 0.011 49.732", "As 6.089 4.018 49.732", "As 5.926 0.011 49.732", "As 1.919 4.018 49.732", "Ga 2.000 2.014 51.143", "Ga 6.008 6.022 51.143", "Ga 2.000 6.022 51.143", "Ga 6.007 2.014 51.143", "As 4.004 1.950 52.556", "As -0.003 5.957 52.556", "As 4.004 6.085 52.556", "As -0.004 2.078 52.555", "In -0.004 0.010 54.109", "In 4.004 4.018 54.109", "Ga 4.004 0.010 54.054", "Ga -0.004 4.018 54.054", "As 2.105 0.010 55.605", "As 6.112 4.017 55.604", "As 5.903 0.010 55.605", "As 1.895 4.017 55.605", "Ga 2.000 2.014 57.012", "Ga 6.007 6.021 57.012", "Ga 2.000 6.021 57.012", "Ga 6.007 2.014 57.012"]}, "run_times": ["r²SCAN relaxation in our DFT code (160 atoms): 259 s on 16 vCPUs (AMD EPYC).", "search of the dopant's sites with the learned potential PET-MAD (160 atoms): 241 s on 16 vCPUs (AMD EPYC).", "r²SCAN relaxation in our DFT code, 22 runs (160 atoms): 364 to 1,080 s each on 32 vCPUs (AMD EPYC).", "r²SCAN single point in our DFT code, 10 runs (2 to 160 atoms): 5 to 262 s each on 16 vCPUs (AMD EPYC).", "r²SCAN single point in our DFT code, 8 runs (160 atoms): 467 to 1,162 s each on 60 vCPUs (AMD EPYC, Intel Xeon).", "r²SCAN single point in our DFT code (160 atoms): 466 s on 32 vCPUs (AMD EPYC).", "HSE06 single point in our DFT code, 2 runs (160 atoms): 216 to 228 s each on 32 vCPUs (AMD EPYC).", "HSE06 single point in our DFT code, 6 runs (160 atoms): 338 to 734 s each on 60 vCPUs (Intel Xeon).", "r²SCAN band edges of a bulk crystal in our DFT code, 4 runs (2 to 8 atoms): 2 to 16 s each on 16 vCPUs (AMD EPYC).", "HSE06 band edges of a bulk crystal in our DFT code, 2 runs (2 to 8 atoms): 8 to 35 s each on 16 vCPUs (AMD EPYC)."]}